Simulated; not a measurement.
{"formula": "FeAu5", "space_group": "P-62m", "property": "magnetocrystalline anisotropy and orbital moments", "method": {"name": "r²SCAN with spin–orbit coupling, in the projected form, by second variation, summed by tetrahedra", "program": "dft", "known_error": "On 20 ferromagnetic metals in our tests, given their measured structures and orders, it had the measured easy direction for 16 and the anisotropy constant within a factor of two for 10, but another order can reverse its sign. r²SCAN has no unique form for spins that can tilt. On 60 random magnets with small cells, in the DFT code but with smearing, older PAW data and coarser k-meshes, the spin–orbit part in its multicollinear form, which we trust less, differed from the projected form's by a median of 21%, and had the other sign for 6. In the projected form, second variation came within 10% of self-consistent runs for 56 of the 58 of those that had both."}, "notes": ["These values belong to the calculated collinear order, which may well not be the real one, and another order would have others.", "With so heavy an element, second variation can be a third off a self-consistent result.", "The anisotropy is for 0 K, and includes the dipolar energy. We haven't tested the orbital moments against measurements.", "An element's sites are numbered as they come in the structure.", "The remaining notes are on the crystal's structure and ground state.", "r²SCAN puts the magnetic metals Cr, Fe and Co too low in energy beside many of their compounds, so one that has been made can seem unstable, most of all where that element is among its competing phases.", "r²SCAN can give a metal moments that are too large, or that the real one lacks, and can choose the wrong order."], "caution": "The crystal's structure or ground state is in some doubt; see the notes after the results.", "values": {"anisotropy_constant_MJ_per_m3": -3.54, "anisotropy_energy_meV_per_magnetic_atom": -2.2, "easy_plane_at_right_angles_to": "c", "direction_is_clear_of_the_k_point_error": true, "field_that_turns_it_out_of_the_plane_T": 23, "spin_magnetisation_T": 0.39, "orbital_moments_μB": {"spins along c": {"Fe": 0.069, "Au1": 0.031}, "spins along a": {"Fe": 0.004, "Au1": 0.019}}}, "structure": {"cell": {"a": 4.927, "c": 4.816}, "sites": [["Fe", "1a", 0, 0, 0], ["Au", "2c", "1/3", "2/3", 0], ["Au", "3g", 0.326, 0, 0.5]], "relaxed_in": "r²SCAN", "starting_structure": "a calculated one from the Alexandria database"}, "ground_state": {"method": "r²SCAN", "program": "dft", "energy_above_hull_meV_per_atom": 64, "magnetic_order": "ferromagnetic", "kind_of_order_is_decided_in_this_method": false}, "notes_on_the_results": {"notes": ["Spin–orbit coupling is added to the collinear state by second variation. In r²SCAN the spin moments within atomic spheres are Fe 3.39, Au1 0.04 μB.", "The spins lie in the plane at right angles to c. Along c they cost 2.24 meV per magnetic atom more, so K = −3.54 MJ/m³, to within about 0.12 from the k-points and how they are summed.", "In meV per magnetic atom, the energy along a less that along c is made of −2.23 from spin–orbit coupling in second variation with smearing, +0.00 from removing the smearing and +0.00 from the dipolar fields between the atoms (without a sample's shape). Half the change in each element's spin–orbit energy is Fe +0.59, Au −2.42. That splits what two elements cause together equally between them, and would add up to the first part if second order were exact.", "Orbital moments are means over a site's atoms, projected on orthogonalised (Löwdin) atomic orbitals, in second variation, and positive where parallel to the atom's spin.", "As a magnet it has no easy axis, and so no magnetic hardness.", "The dipolar part is summed over the spin density of the run without spin–orbit coupling. It leaves out each atom's field on itself, taking an atom to be all the points that lie nearest to it.", "In its projected form, r²SCAN sees the spin density only along the direction that is being tested, so a tilt of the spins away from that direction has no exchange field.", "The finest k-mesh has 13,824 points. The directions' energies are summed on it by tetrahedra, which have no smearing but converge more slowly with the k-mesh. The density, the spin and orbital moments and the elements' shares have a Gaussian smearing of 0.1 eV. The PAW data and the cutoff, of 561 eV, are the defaults of the DFT code.", "The remaining notes are on the crystal's structure and ground state.", "The magnetic order is undecided, since the lowest states are too close to rank with confidence."]}, "run_times": {"this_property": ["r²SCAN single point (6 atoms, 8×8×8 k-mesh, spin-polarised): 33 s on 4 vCPUs (Intel Xeon).", "NumPy and SciPy, dipolar sum over the spin density: 4 s on 4 vCPUs (Intel Xeon).", "r²SCAN single point with force-theorem magnetic anisotropy, continued from the converged state, 2 runs (6 atoms, 8×8×8 k-mesh, spin-polarised): 3.2 min (16×16×16 k-mesh for the non-self-consistent bands) and 6.5 min (24×24×24 k-mesh for the non-self-consistent bands) on 4 vCPUs (Intel Xeon).", "Together these used 42 vCPU-minutes."]}}